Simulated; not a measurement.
{"formula": "MgIn2SnAs4", "space_group": "I-42m", "property": "point defect", "of": {"defect": "Zn on In's site"}, "method": {"name": "HSE06 supercell at one k-point, with the atoms held where r²SCAN+rVV10 left them after a search in PBEsol, and corrected for its size", "program": "VASP 6.6.1, with our DFT code for the band gap and the permittivities, and pydefect 0.10.1 for the correction", "known_error": "Only two deep acceptors' levels were checked, which were 0.06 and 0.13 eV deeper than measured."}, "notes": ["Charges from +1 to −1 were calculated, in a supercell of 48 atoms whose images lie 11.3 Å apart. There, at one mean-value k-point, away from Γ, VASP relaxed eight defect structures with PBEsol, and then, with r²SCAN+rVV10, the best at each charge that the defect held. A relaxation stops, often at its first step in the second functional, once it is predicted to gain under 4 meV more in the first or 8 meV in the second, and that gain is counted. One that runs out of steps may have up to 50 meV left. The size correction (after Kumagai and Oba) uses a static permittivity of 13.5 to 13.7 by axis.", "Only the nearest neighbours are listed, so longer bonds may be left out.", "A shallow level's depth isn't the hybrid's own, since the model takes its mass and permittivity from the study in r²SCAN."], "caution": "Some of these results are doubtful; see the notes after them.", "values": {"host_band_gap_eV": 0.92, "stable_charges": [0, -1], "transition_levels": [{"charges": "0/-1", "above_valence_band_eV": 0.03, "below_conduction_band_eV": 0.89, "kind": "shallow acceptor"}]}, "structure": {"cell": {"a": 6.075, "c": 12.02}, "sites": [["Mg", "2a", 0, 0, 0], ["In", "4d", 0, 0.5, 0.25], ["Sn", "2b", 0, 0, 0.5], ["As", "8i", 0.2493, 0.2493, 0.1229]], "relaxed_in": "r²SCAN+rVV10", "starting_structure": "a calculated one, made by putting other elements into a structure from the Materials Project or the Crystallography Open Database and relaxing it with the learned potential PET-OMat"}, "ground_state": {"method": "r²SCAN+rVV10", "program": "our DFT code", "energy_above_hull_meV_per_atom": 0, "magnetic_order": "none"}, "notes_on_the_results": {"notes": ["VASP then ran HSE06 on two of the defect's structures and on the perfect cell, with the atoms held. Those are the states that were stable in r²SCAN or might become so, and the hybrid hasn't tested any other charge. The valence-band top is the perfect cell's highest level, moved by r²SCAN's step from its k-point to the true top, and the gap of 0.9 eV is HSE06's by our DFT code. These values leave out spin–orbit coupling, which narrows the ground state's gap by 0.10 eV.", "As the Fermi level rises through the gap, the defect's charge goes from 0 to −1. (0/−1) is shallow: no deeper state of its hole was found, and a hydrogen-like model with a calculated band mass of 0.39 free-electron masses binds it by roughly 0.029 eV. No positive state was found to be stable in the gap.", "Counting from the valence-band top, the study from r²SCAN+rVV10's energies, in the same gap, has (0/−1) shallow, about 0.029 eV from the valence-band top by a hydrogen-like model.", "At a charge of −1, it has 4 As at 2.46 Å, where In had 4 As at 2.64 Å.", "In HSE06 some of the charge is in a band at a charge of 0, so that state is left out.", "These further numbers aren't settled. A state at a charge of 0 isn't counted, since some of the charge is in a band. If it is counted, then by HSE06's own states, at 0 and −1, (0/−1) lies 0.15 eV above the valence-band top. The energy of so spread a hole depends on the cell. At its one k-point, the perfect crystal's highest filled level lies 0.14 eV below the valence-band top, and the hole gains up to 0.10 eV by exchange with itself.", "The remaining notes are on the crystal's structure and ground state.", "At its size, the gap in r²SCAN+rVV10 is typically 20 to 40% too narrow, by our tests, and can be under half the real one."]}, "run_times": {"this_property": ["Our DFT code, r²SCAN single point, 2 runs (8 atoms): 7 s (75 k-points) and 7 s (200 k-points) on 4 vCPUs.", "Our DFT code, r²SCAN single point with band energies, 3 runs (8 atoms): from 8 s (5×5×5 k-mesh, bands at 3 k-points) to 20 s (5×5×5 k-mesh, bands at 70 k-points) on 4 vCPUs, summing to 36 s.", "Our DFT code, HSE06 single point (8 atoms, 75 k-points): 20 s on 16 vCPUs (AMD EPYC).", "Our DFT code, r²SCAN DFPT Γ-point phonons, permittivity and Born charges with their ground state (8 atoms, 200 k-points, further k-points of its own for the field's response): 6 s on one H100 GPU.", "pydefect, finite-size charge corrections, 8 runs: 2 to 3 s each on 4 vCPUs (AMD EPYC), summing to 17 s.", "Its runs, timed or not, include those on the perfect crystal, and the semilocal search for the defect's structures."]}}